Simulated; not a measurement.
{"property": "capture of carriers at a defect's level", "host": "wurtzite AlN", "formula": "AlN", "space_group": "P6_3mc", "defect": "Ca on a site of Al next to S on a site of N", "symbol": "Ca_Al–S_N", "level": "(+2/+1)", "series": ["Capture at the levels of Ca_Al–S_N in wurtzite AlN", "Capture at the (+2/+1) level of Ca_Al in wurtzite AlN, alone and with a neighbouring defect", "Capture at the (+2/+1) level of S_N in wurtzite AlN, alone and with a neighbouring defect"], "method": "Every value is calculated by DFT, and not measured, in our plane-wave PAW DFT code. Each is under its method's name: the screened hybrid HSE06; DD-r²SCAN, which is r²SCAN with a share of 1/ε∞ = 0.236 of unscreened exact exchange; the middle-range hybrid HISS; or plain r²SCAN, whose gap is too narrow. The cell has 160 sites, on r²SCAN's lattice, with one mean-value k-point and smooth cutoffs centred on 480 eV (HSE06 and HISS) and 510 eV (DD-r²SCAN and r²SCAN). Each charge's start came from a search of many sites, shapes and spins in r²SCAN and HSE06, on an earlier build. HSE06 relaxed those starts. To find two states that a downhill path joins, one charge's structure is then given the other charge and relaxed. Each method relaxed both states at those spins, and followed each along the line through the minima, with closed shells kept unpolarised. Lower electronic states were searched for at both minima's structures, and not at the other points. The points take a looser SCF tolerance than the default, which moved a test's energy by under 0.2 meV. Where the carrier leaves its orbital on the defect, the difference of the two curves is extended as a straight line. Levels have Kumagai and Oba's correction (Phys. Rev. B 89, 195205), and count from that method's own band edges. The ions beyond the cell are added, as a second vibration that a point charge displaces, to the relaxation energies, Huang–Rhys factors, light, barriers and cross-sections. Cross-sections follow Alkauskas, Yan and Van de Walle (Phys. Rev. B 90, 075202), on each method's anharmonic curves. All take HSE06's electron–phonon coupling with the bands within 26 meV of the edge, uncorrected for the cell's charge, and a point charge's Sommerfeld factor at HSE06's harmonic mean mass. That analysis is by our own code. There is no spin–orbit coupling, dispersion term, vibrational entropy or narrowing of the gap by vibrations.", "lab_check": {"result": "This kind missed most of the marks that were set before it was compared with measurements. Only its levels passed. The figures are HSE06's, mostly for Si, Ge and GaN, and no gate oxide or silicon nitride was checked.", "levels": "Passed in HSE06 and DD-r²SCAN, and missed in the other two. 55 of 57 were found, and missed by 0.13 eV on average (10% of the gap), and by up to 0.67. DD-r²SCAN's missed by 0.13, HISS's by 0.18 and r²SCAN's by 0.28. Differences within a host missed by 0.14 eV, which is 90% of their mean size, though those over 0.2 eV had the right sign in 93% of pairs. The only three in oxides (Ga₂O₃ and ZnO) were all about 0.4 eV too shallow (34 to 71% of their depth). HSE06's gaps of GaN and AlN are 8% too narrow, and the other hybrids' 5 to 16% too wide. Oxides' gaps may be further off.", "relaxation_energies": "Missed. 20 were too large by 0.17 eV on average (53% of the measured mean), as an offset and not a factor, and the other hybrids' were larger still. In GaN about 0.07 eV of that comes from how the measured ones are defined. Changes within a host were good to 28%, and those over 0.1 eV had the right sign in 96% of pairs. Ten phonon energies were 37% too low, largely as they leave out the ions beyond the cell.", "light": "Missed. All 16 energies were too low, by 0.45 eV on average (17%; DD-r²SCAN's missed by 12% and HISS's by 11%) and by up to 1.3 in ZnO, though changes over 0.2 eV within a host all had the right sign. Ten widths in GaN were within 11% on average, but their order was unreliable.", "cross_sections": "Missed badly. 30 of 44 got a value. The 16 that release under three times their relaxation energy were off by a median factor of 10, and by up to 10⁵. The other 14 were off by a median factor of about 6,000, and by up to 10¹⁰ or more, nearly all too low, as were all 7 at attractive centres.", "barriers": "Missed. The cross-sections' own had a value for only 11, which missed by 0.02 eV on average, or as much as their size. Of the 16 classical barriers on the curves, 8 were under 0.1 eV, and the rest were 0.12 to 2.3 eV. So a high barrier or a small cross-section here doesn't show that the real capture is slow."}, "known_error": "A random sample, of 69 levels of 25 defects, was repeated in HSE06 in a cell about twice as large, at one k-point. In gaps over 2 eV the levels moved by 0.3% of the gap on average, the relaxation energies by 1.5% of their mean and the barriers by 5% of theirs. In narrower gaps those were 1.3%, 7% and 27%, the last mostly in a few cases. Cross-sections typically moved under twofold, but at worst by over 10⁵ (in Ge). By the later, fuller set of those repeats, about one in nine distances between the minima, and one in seven Huang–Rhys factors, moved by 10% or more. Searching 26 crossings in all coordinates changed their barriers by about 20% of their mean, and lowered 5 by over 0.1 eV. In a small cell, VASP's HSE06 repeated 172 sums of the two relaxation energies to 0.3% of their mean in the wider gaps, and to 0.5% in the narrower. In one more it ended in another electronic state, and was 55% higher. A barrier that rests on an extended curve is rough. Searching 61 defects again, with three times the random moves, found a lower state at 7 of their 183 stable charges (4%).", "definitions": "Q is the mass-weighted distance along the straight line from the higher charge's minimum (x = 0) to the lower's (x = 1). A charge's relaxation energy is its energy at the other's structure above its own minimum. Its phonon energy is from the cell's curvature along Q about that minimum, and its Huang–Rhys factor counts the phonons in its relaxation. A barrier on the curves is the least classical energy at which the two states meet, with the carrier at its band's edge. Tunnelling or a crossing off the line can make a real activation energy far lower, and a repulsive centre's field adds to it. Marcus's is (released − λ)²/4λ, for the mean relaxation energy λ, where the two are within twofold. A capture is inverted if it releases more than the final charge's relaxation energy. Light's energies are vertical ones, between the level and that band's edge. They're given where they lie in the gap and both charges keep the carrier on the defect, and don't show that it glows. A width is at half height, for a Gaussian. It takes one vibration along the line for all those in the cell, and so is narrower than they would give wherever soft and stiff ones both take part. A cross-section is for direct capture by many phonons alone, into one final structure, and is the coefficient over √(3kT/m), with the density-of-states mass. It leaves out capture through excited or hydrogen-like states, other vibrations, Auger capture and light, so a real one can be far larger. The carrier is taken to be in its band, though many oxides trap holes by themselves. A host's atom between the sites, with an empty site beside it, has sometimes just swung aside by about 1 Å, with its bonds whole. A small v is a vacancy.", "notes_with_values_in_HSE06_unless_they_name_another_method": ["Some of these results are doubtful; see the notes after them."], "band_gap_eV": {"HSE06": 5.59, "DD-r²SCAN": 6.65, "HISS": 6.62, "r²SCAN": 4.91}, "level_above_valence_band_eV": {"HSE06": 0.2, "DD-r²SCAN": 0.73, "HISS": 0.63, "r²SCAN": -0.2}, "distance_between_the_minima_u½Å": {"HSE06": 1.43, "DD-r²SCAN": 1.47, "HISS": 1.48, "r²SCAN": 1.15}, "longest_move_of_an_atom_Å": {"HSE06": 0.14, "DD-r²SCAN": 0.15, "HISS": 0.15, "r²SCAN": 0.1}, "part_of_each_relaxation_energy_from_ions_beyond_the_cell_eV": 0.2, "states": [{"charge": 2, "net_spin_μB": 2, "structure_in_HSE06": "One S lies on a 4-fold site of N, with 3 Al at 2.19 to 2.20 Å and 1 Ca at 2.47 Å. One Ca lies 0.57 Å from a 4-fold site of Al, with 4 N at 2.14 to 2.43 Å and 1 S at 2.47 Å. Those two atoms are 2.47 Å apart.", "relaxation_energy_eV": {"HSE06": 0.62, "DD-r²SCAN": 0.79, "HISS": 0.88, "r²SCAN": 0.42}, "phonon_energy_meV": {"HSE06": 45, "DD-r²SCAN": 48, "HISS": 50, "r²SCAN": 37}, "Huang_Rhys_factor": {"HSE06": 11.0, "DD-r²SCAN": 14.0, "HISS": 15.0, "r²SCAN": 7.8}}, {"charge": 1, "net_spin_μB": 1, "structure_in_HSE06": "One S lies on a 4-fold site of N, with 3 Al at 2.19 Å and 1 Ca at 2.47 Å. One Ca lies 0.53 Å from a 4-fold site of Al, with 4 N at 2.15 to 2.47 Å and 1 S at 2.47 Å. Those two atoms are 2.47 Å apart.", "relaxation_energy_eV": {"HSE06": 0.68, "DD-r²SCAN": 0.85, "HISS": 0.92, "r²SCAN": 0.41}, "phonon_energy_meV": {"HSE06": 50, "DD-r²SCAN": 53, "HISS": 55, "r²SCAN": 41}, "Huang_Rhys_factor": {"HSE06": 11.0, "DD-r²SCAN": 14.0, "HISS": 15.0, "r²SCAN": 6.9}}], "electron_capture": {"reaction": "Ca_Al–S_N(+2) + e⁻ → Ca_Al–S_N(+1)", "centre": "attractive", "energy_released_eV": {"HSE06": 5.39, "DD-r²SCAN": 5.92, "HISS": 5.98, "r²SCAN": 5.11}, "barrier_rests_on_an_extended_curve_in": "HSE06, DD-r²SCAN, HISS and r²SCAN", "barrier_on_the_curves_eV": {"HSE06": "over 2.5", "DD-r²SCAN": "over 2.5", "HISS": "over 2.5", "r²SCAN": "over 2.5"}, "Marcus's_barrier_eV": {"HSE06": "over 2.5", "DD-r²SCAN": "over 2.5", "HISS": "over 2.5", "r²SCAN": "over 2.5"}, "emitted_light_eV": {"HSE06": 4.72, "DD-r²SCAN": 5.07, "HISS": 5.06, "r²SCAN": 4.7}, "its_width_at_0_K_eV": {"DD-r²SCAN": 0.53, "HISS": 0.57, "r²SCAN": 0.4}, "doubts_on_the_cross_section": "In HSE06 the capture releases over three times its relaxation energy, where one vibration gives far too little, and other routes usually take over. An attractive centre often captures much faster through its hydrogen-like states.", "direct_multiphonon_cross_section_at_300_K_cm²": {"HSE06": "under 1e-24", "DD-r²SCAN": "under 1e-24", "HISS": "under 1e-24", "r²SCAN": "under 1e-24"}, "in_HSE06": {"coupling_eV_per_u½Å": 0.0095, "coupling_taken_at": "Ca_Al–S_N(+1)", "Sommerfeld_factor_at_300_K": 22.0}}, "hole_capture": {"reaction": "Ca_Al–S_N(+1) + h⁺ → Ca_Al–S_N(+2)", "centre": "repulsive", "energy_released_eV": {"HSE06": 0.2, "DD-r²SCAN": 0.73, "HISS": 0.63, "r²SCAN": -0.2}, "barrier_rests_on_an_extended_curve_in": "DD-r²SCAN", "barrier_on_the_curves_eV": {"HSE06": 0.09, "DD-r²SCAN": 0.0, "HISS": 0.02, "r²SCAN": 0.23}, "Marcus's_barrier_eV": {"HSE06": 0.08, "DD-r²SCAN": 0.0, "HISS": 0.02, "r²SCAN": 0.23}, "absorbed_light_that_frees_the_carrier_eV": {"HSE06": 0.88, "DD-r²SCAN": 1.58, "HISS": 1.55, "r²SCAN": 0.21}, "direct_multiphonon_cross_section_at_300_K_cm²": {"HSE06": 1.8e-19, "r²SCAN": 3.8e-21}, "in_HSE06": {"coupling_eV_per_u½Å": 0.056, "coupling_taken_at": "Ca_Al–S_N(+1)", "Sommerfeld_factor_at_300_K": 0.0011, "coefficient_at_300_K_cm³_per_s": 1.6e-12, "cross_section_cm²": {"150 K": 1.1e-20, "450 K": 7.8e-19}, "its_activation_energy_near_300_K_eV": 0.1}}, "agreement_between_methods": {"the_level_lies": {"in the gap's lower half": "HSE06, DD-r²SCAN and HISS", "outside the gap": "r²SCAN"}, "the_lower_barrier_on_the_curves_is": {"the hole's": "HSE06, DD-r²SCAN, HISS and r²SCAN"}, "the_electron's_capture_is": {"inverted": "HSE06, DD-r²SCAN, HISS and r²SCAN"}, "the_hole's_capture_is": {"not inverted": "HSE06, DD-r²SCAN, HISS and r²SCAN"}, "range_of_λ_among_the_hybrids_as_percent_of_its_mean": 32}, "atoms_in_HSE06": {"orbital_that_takes_the_carrier": "By Löwdin's projections at x = 0.5 and one k-point, which can make like atoms differ, it has 57% on N2 (mostly p), 7% on N1 (mostly p), 6% on N5 (mostly p) and 5% on N6 (mostly p), and 4% on the half of the atoms that is furthest from the defect.", "bonds_and_near_distances_that_change_most_Å_from_+2_to_+1": ["Al4–N2 1.969 → 1.851", "Al6–N2 1.905 → 1.827", "N2–Al5 1.899 → 1.827", "Al4–N4 1.923 → 1.970", "N4–Ca1 2.428 → 2.472", "N2–Ca1 2.195 → 2.154"], "columns": "atom | place at x = 0, in Å from the defect's middle | move to x = 1, in Å | moments at x = 0 and 1, in μB | Bader charges likewise", "nearest_atoms": ["S1 | 0.02 -0.01 1.24 | 0.01 0.00 0.04 | 0.01 0.00 | -1.64 -1.65", "Ca1 | -0.02 0.01 -1.24 | 0.05 0.07 0.04 | 0.14 0.07 | 1.42 1.41", "N1 | 1.82 -1.06 -1.38 | 0.01 -0.02 0.00 | 0.04 0.01 | -2.34 -2.37", "Al1 | -1.77 -1.07 1.93 | 0.00 0.00 -0.02 | 0.00 0.00 | 2.46 2.46", "N2 | -1.89 -1.13 -1.42 | 0.11 0.05 0.04 | 0.64 0.01 | -1.79 -2.37", "Al2 | 0.03 2.07 1.94 | 0.00 0.00 0.00 | 0.00 0.00 | 2.46 2.46", "N3 | 0.03 2.20 -1.42 | 0.00 0.05 -0.01 | 0.65 0.65 | -1.78 -1.79", "Al3 | 1.83 -1.07 1.91 | 0.01 -0.01 0.00 | 0.00 0.00 | 2.46 2.46", "N4 | 0.03 -0.02 -3.67 | 0.01 0.01 0.00 | 0.01 0.00 | -2.45 -2.45", "Al4 | -1.61 -0.98 -3.36 | -0.01 -0.01 0.14 | 0.02 0.00 | 2.48 2.48", "Al5 | -3.19 0.00 -0.64 | 0.07 -0.06 -0.05 | 0.02 0.00 | 2.48 2.48", "Al6 | -1.55 -2.84 -0.65 | -0.01 0.09 -0.04 | 0.02 0.00 | 2.48 2.49", "N5 | -4.66 -0.93 -1.28 | -0.02 0.01 0.01 | 0.06 0.00 | -2.44 -2.48", "N6 | -3.11 -3.65 -1.27 | 0.00 -0.02 0.01 | 0.05 0.00 | -2.44 -2.48", "N7 | 4.74 -0.93 -1.27 | 0.00 0.00 0.00 | 0.01 0.00 | -2.47 -2.48"]}, "curves_in_HSE06": {"columns": "x | Q in u½Å | the cell's energy in eV above its own minimum, of Ca_Al–S_N(+2) | of Ca_Al–S_N(+1). Brackets mark a point that the curve leaves out, as one charge's electrons are changing their state there or before it, and a dash one that wasn't obtained.", "points": ["-2.35 | -3.35 | 2.574 | –", "-1.69 | -2.42 | 1.386 | –", "-1.09 | -1.56 | 0.593 | (1.255)", "-0.53 | -0.76 | 0.142 | (0.751)", "0.00 | 0.00 | 0.000 | (0.478)", "0.25 | 0.36 | 0.031 | 0.308", "0.50 | 0.71 | 0.123 | 0.145", "0.75 | 1.07 | 0.263 | 0.037", "1.00 | 1.43 | 0.418 | 0.000", "1.49 | 2.12 | 0.729 | 0.151", "1.97 | 2.81 | (1.247) | 0.611", "2.45 | 3.50 | – | 1.409", "2.95 | 4.21 | – | 2.608"]}, "repeats": {"HSE06_in_72_sites_at_one_k_point": {"level_above_valence_band_eV": 0.14, "distance_u½Å": 1.35, "relaxation_energies_eV": [0.67, 0.7], "barriers_eV": {"electron": "over 2.5", "hole": 0.13}}, "HSE06_in_320_sites_at_one_k_point": {"level_above_valence_band_eV": 0.21, "distance_u½Å": 1.45, "relaxation_energies_eV": [0.62, 0.69], "barriers_eV": {"electron": "over 2.5", "hole": 0.09}, "cross_sections_at_300_K_cm²": {"electron": "under 1e-24", "hole": 2.5e-19}}}, "host_crystal": {"primitive_cell_Å": ["3.1071 0.0000 0.0000", "-1.5536 2.6908 0.0000", "0.0000 0.0000 4.9789"], "supercell_matrix": [[-4, 0, 0], [1, -2, 2], [2, 5, 0]], "nearest_image_Å": 12.4, "means_over_directions_in_r²SCAN": {"optical_permittivity": 4.24, "static_permittivity": 8.23, "mean_longitudinal_optical_phonon_meV": 113}, "masses_of_one_band_and_valley_in_HSE06": {"electron": {"density_of_states": 0.3, "harmonic_mean": 0.3}, "hole": {"density_of_states": 1.6, "harmonic_mean": 0.64}}}, "notes_on_the_results": {"notes_with_values_in_HSE06_unless_they_name_another_method": ["In the search for starts this pair at +2 lay above its separated parts at every Fermi level, so there it isn't bound, and would last only while they can't move.", "In HSE06 and DD-r²SCAN the carrier changes its orbital on the defect between the minima. The curves keep to one orbital, so barriers beyond that change are less sure.", "In r²SCAN the level lies outside the gap, so one of the two charges would give up its carrier to a band."]}, "run_times": ["HSE06 relaxation and search for lower electronic states in our DFT code, 3 runs (160 atoms): 18 to 26 s each on one H100.", "HSE06 in our DFT code: both charges' relaxations, the points of both curves, and the searches for lower electronic states, 3 runs (72 to 320 atoms): 88 to 381 s each on one H100.", "HSE06 relaxation of the perfect supercell, and band edges in the primitive cell, in our DFT code, 3 runs (72 to 320 atoms): 11 to 24 s each on one H200.", "HSE06 electron–phonon couplings with the band edges in our DFT code, 2 runs (160 to 320 atoms): 96 to 344 s each on one H100.", "DD-r²SCAN in our DFT code: both charges' relaxations, the points of both curves, and the searches for lower electronic states (160 atoms): 221 s on one H100.", "DD-r²SCAN relaxation of the perfect supercell, and band edges in the primitive cell, in our DFT code (160 atoms): 17 s on one H200.", "HISS in our DFT code: both charges' relaxations, the points of both curves, and the searches for lower electronic states (160 atoms): 184 s on one H100.", "HISS relaxation of the perfect supercell, and band edges in the primitive cell, in our DFT code (160 atoms): 34 s on one H200.", "r²SCAN in our DFT code: both charges' relaxations, the points of both curves, and the searches for lower electronic states (160 atoms): 517 s on 32 vCPUs (Intel Xeon 6975P-C).", "r²SCAN relaxation of the perfect supercell, and band edges in the primitive cell, in our DFT code (160 atoms): 12 s on one H200.", "two points in the RPA on HSE06's orbitals in our DFT code, in the small cell, 2 runs (72 atoms): 132 to 133 s each on one H100."]}